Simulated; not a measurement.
{"formula": "Ni6Ge2Si", "space_group": "P-62m", "property": "optical response and colour of a metal", "method": {"name": "r²SCAN", "program": "dft", "known_error": "In our tests on 21 metals, its reflectance near 633 nm missed the measured one by 4 percentage points in the median, but by 19 to 28 in copper, TiN and AuAl₂, and in an earlier test by 38 in VN."}, "notes": ["The spectrum is that of independent particles, without local fields or spin–orbit coupling. The free electrons' damping isn't calculated, but taken as 0.1 eV. The transitions between bands are smeared by 0.1 eV, and their lifetimes, which would smooth peaks and dips, are left out.", "A reflectance is a flat surface's at normal incidence, and the colour is that of its mirror reflection in daylight. They and ε are means over polarisations. The film is free-standing and has that mean ε, and the sunlight is AM1.5G. The sphere is far smaller than the wavelength, and a value for a range is a mean over photon energy.", "The lowest plasmon is taken as the first energy at which ε₁ rises through zero with an ε₂ under 2, or under 5 if that zero is sharp. The strongest peak of energy loss can lie far higher. Over 8 eV ε₁ often grazes zero, so the plasmon can be many eV wide, and another zero could have counted. Its energy hasn't been tested against measurement."], "structure": {"cell": {"a": 6.167, "c": 3.154}, "sites": [["Ni", "3f", 0.2587, 0, 0], ["Ni", "3g", 0.6155, 0, 0.5], ["Ge", "2c", "1/3", "2/3", 0], ["Si", "1b", 0, 0, 0.5]], "relaxed_in": "r²SCAN", "starting_structure": "a calculated one from the Open Quantum Materials Database"}, "values": {"unscreened_plasma_energy_of_free_electrons_eV": 3.58, "least_unscreened_plasma_energy_over_polarisations_eV": 3.3, "polarisation_of_plasmon_and_onset": "along c", "lowest_plasmon_eV": 19.31, "interband_onset_eV": null, "reflectance_percent": {"450 nm": 50, "550 nm": 55, "633 nm": 58, "650 nm": 58}, "permittivity_at_633_nm": {"ε1": 0.12, "ε2": 27}, "interband_ε2": {"0.5 eV": 24, "0.75 eV": 26, "1 eV": 26, "1.25 eV": 29, "1.5 eV": 30, "2 eV": 26, "3 eV": 12, "5 eV": 10}, "colour_CIELAB": {"L*": 80, "a*": 0, "b*": 6, "C*": 6}, "sunlight_absorbed_by_an_opaque_piece_percent": 44, "daylight_through_a_10_nm_film_percent": 21, "width_of_hyperbolic_range_eV": 0.0, "absorption_of_a_small_sphere_in_water_um2_per_um3": {"400 to 700 nm": 16, "700 to 1350 nm": 4.1}, "mean_interband_ε2_from_800_to_2500_nm": 28}, "ground_state": {"method": "r²SCAN", "program": "dft", "energy_above_hull_meV_per_atom": 0, "magnetic_order": "none"}, "notes_on_the_results": {"notes": ["The free electrons' plasma energy is 3.58 eV (3.3 across c and 4.1 along c). The plasmon is given for light polarised along c, where the crystal conducts best. That polarisation's ε₁ first rises through zero at 0.82 eV, but with an ε₂ of 16 that is too damped to count as a plasmon. The lowest zero that is sharp, or has little loss, is the plasmon at 19.31 eV.", "Up to 8 eV, the mean ε₂ of the transitions between bands has local peaks of 31 at 1.4 eV and 11 at 5.6 eV. For light polarised along c, the ε₂ of the transitions between bands is already over 1 at 0.3 eV, the lowest energy that is looked at, so no onset is given. A clear window, in which it stays under 1 just above the plasmon, is looked for only where the plasmon lies under 5 eV.", "At 633 nm, by axis, ε is 0.55 + 31i across c and −0.74 + 20i along c. Depending on the polarisation, it reflects 60% across c and 54% along c, a contrast of 6 points.", "The absorption of a small sphere of it in water has no strong, clear peak between 0.5 and 5 eV, but rises to 43 μm² per μm³ by 5 eV. The sphere's plasmon needs ε₁ near −3.5 and a small ε₂.", "From 1.52 eV to 1.97 eV, ε₁ is negative for one polarisation and positive for another, and that is the widest of several such stretches. But to count as hyperbolic it has to be larger in size than ε₂ in both, and no such range is 0.05 eV wide. Within that stretch it comes nearest at 1.64 eV, where ε is 10 + 31i across c and −2.8 + 25i along c."]}, "run_times": {"this_property": ["r²SCAN single point with independent-particle optics (9 atoms, 686 k-points, 137 bands, k·p interpolation between the k-points): 1.7 min on 4 vCPUs (AMD EPYC)."]}}